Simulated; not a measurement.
{"formula": "SrAg2TiS4", "space_group": "I222", "property": "band gap", "method": {"name": "HSE06, without phonons or spin–orbit coupling, but for the values that name the coupling", "program": "dft", "known_error": "In our tests on nine compounds of Cu with an early transition metal, HSE06 was usually too wide, by 0.3 eV on average, and in two such oxides of Ag it was within 0.25."}, "notes": ["Coordinates of k are in the reciprocal axes of the conventional cell."], "structure": {"cell": {"a": 6.631, "b": 7.078, "c": 7.799}, "sites": [["Ag", "4i", 0, 0, 0.3118], ["Sr", "2b", 0.5, 0, 0], ["Ti", "2d", 0, 0.5, 0], ["S", "8k", 0.1899, 0.3065, 0.1687]], "relaxed_in": "r²SCAN", "starting_structure": "a calculated one from the Alexandria database"}, "values": {"band_gap_eV": 1.02, "gap_type": "direct", "valence_top_at": "zone-boundary point k = (0, 0, 1)", "conduction_bottom_at": "zone-boundary point k = (0, 0, 1)", "least_direct_gap_eV": 1.02, "band_gap_with_spin_orbit_eV": 1.02}, "ground_state": {"method": "r²SCAN", "program": "dft", "energy_above_hull_meV_per_atom": 17, "band_gap_eV": 0.37, "magnetic_order": "none"}, "notes_on_the_results": {"notes": ["Spin–orbit coupling doesn't change the gap in r²SCAN on this structure, and so is taken not to change HSE06's."]}, "run_times": {"this_property": ["HSE06 single point with band energies (8 atoms, 96 k-points, bands at 3 k-points): 23 s on 16 vCPUs (AMD EPYC).", "r²SCAN+SOC single point with band energies (8 atoms, 96 k-points, with a search for the band edges over many further k-points): 29 s on 16 vCPUs (AMD EPYC).", "Together these used 14 vCPU-minutes.", "Of these, the runs added for a study of the band edges with spin–orbit coupling (methods run: r²SCAN+SOC) used 7.7 vCPU-minutes.", "A calculation may also rest on runs that weren't added for it."]}}